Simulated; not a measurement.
{"formula": "HoAl3(BO3)4", "space_group": "R32", "property": "point defect", "of": {"defect": "N on O's site", "site": ["O", "9e", 0.5916, 0, 0.5]}, "method": {"name": "r²SCAN supercell at one k-point, searched from several starting structures in PBEsol, relaxed in VASP, given its energies by single points in our DFT code, corrected for its size, and set against HSE06's band edges", "program": "VASP 6.6.1 for the supercells' structures, with our DFT code for their energies, our DFT code for the band edges and the permittivity, and pydefect 0.10.1 for the correction", "known_error": "Twenty-four acceptors' levels were 0.26 eV from measured ones on average, and mostly too deep; formation energies were 0.5 eV off for Schottky and Frenkel pairs, nearly all in halides, and a like calculation of neutral oxygen vacancies was 0.8 eV off. All those tests but the oxygen vacancies' had VASP's energies for the supercells, and not our DFT code's. The cells weren't relaxed again in our DFT code, which would usually change the energies only slightly. A capture's relaxation and emission peak are more sensitive to that."}, "notes": ["Aligned by the mean electrostatic potential, HSE06's valence-band top lies 0.92 eV below r²SCAN's, and its conduction-band bottom 0.28 eV above r²SCAN's, whose gap is 6.32 eV with the supercell's settings. The 4f electrons of Ho are held in the core, so any band edge, level or trapping that they would bring is left out. Unless it is said below, a deep level stays put while those edges move, so its depth changes by that edge's shift.", "The remaining notes are on the crystal's structure and ground state.", "Ho is calculated as trivalent, with its 4f electrons held in the core, so their moment and levels are left out. Its PAW file is pslibrary's, regenerated with an added f projector that was set by agreement with VASP.", "The gap in r²SCAN is usually too narrow, but the 4f levels that are left out, above all Pr's and Tb's, can really lie inside a wide gap, and make the real one narrower still."], "caution": "Some of these results are doubtful; see the notes after them.", "values": {"host_band_gap_eV": 7.53, "stable_charges": [0, -1], "further_charges_may_be_stable": true, "transition_levels": [{"charges": "0/-1", "above_valence_band_eV": 2.89, "below_conduction_band_eV": 4.64}], "formation_energy_with_fermi_level_at_valence_band_top_eV": {"0": 3.01, "-1": 5.9}, "formation_energy_with_fermi_level_in_mid_gap_eV": 2.14, "growth_for_these_energies": {"favours_the_defect": "most", "chemical_potentials_from_elements_at_0_K_eV": {"N": -1.03, "O": -3.27}, "in_equilibrium_with": ["N₂ gas at 1000 K and 1 bar", "solid HoBO₃ from the Materials Project", "solid BN from the Materials Project", "solid Al₅O₆(BO₃) from the Materials Project"]}, "unpaired_electrons": {"0": 1, "-1": 0}, "capture_of_a_carrier": {"charge_before": 0, "captures": "electron", "zero_phonon_line_eV": 4.64, "relaxation_energy_eV": 1.46, "mean_phonon_energy_meV": 96, "huang_rhys_factor": null, "classical_barrier_to_nonradiative_capture_eV": null, "emission_peak_if_radiative_eV": 3.18, "emission_width_at_300_K_eV": 0.9}}, "structure": {"cell": {"a": 9.276, "c": 7.208}, "sites": [["Ho", "3a", 0, 0, 0], ["Al", "9d", 0.5556, 0, 0], ["B", "3b", 0, 0, 0.5], ["B", "9e", 0.4433, 0, 0.5], ["O", "9e", 0.5916, 0, 0.5], ["O", "9e", 0.8512, 0, 0.5], ["O", "18f", 0.033, 0.2164, 0.1872]], "relaxed_in": "r²SCAN", "starting_structure": "a measured one from the Crystallography Open Database"}, "ground_state": {"method": "r²SCAN", "program": "our DFT code", "energy_above_hull_meV_per_atom": 0, "magnetic_order_without_4f_moments": "none"}, "notes_on_the_results": {"notes": ["Charges from +1 to −1 were calculated, in a supercell of 120 atoms whose images lie 11.0 Å apart. There, at one mean-value k-point, away from Γ, VASP relaxed eleven defect structures with PBEsol, and then, with r²SCAN, the best at each charge that the defect held. A relaxation stops, often at its first step in the second functional, once it is predicted to gain under 4 meV more in the first or 8 meV in the second, and that gain is counted. One that runs out of steps may have up to 50 meV left. The size correction (after Kumagai and Oba) uses a static permittivity of 9.7 to 11.0 by axis. Of three sites it is on the one that is lowest at a charge of −1, by 0.14 and 0.46 eV in PBEsol. Its other charges were started only there, and on another site its levels may differ.", "The formation energies and levels are from single points in our DFT code with r²SCAN, at the same k-point, on the structures that VASP relaxed: the perfect cell's and the defect's at charges of +1, 0 and −1. The elements' energies are our DFT code's too, as the chemical potentials are. The structures, the spins, the orbitals that decide which states count and the relaxation that follows a capture are VASP's. So are r²SCAN's own gap and band edges above, and the energy by which the perfect crystal traps a carrier, which therefore compares only roughly with the energies here. Our DFT code holds the 4f electrons of Ho in the core too, with an f projector that was set by agreement with VASP.", "At a charge of −1, it has 1 B at 1.38 Å and 2 Al at 1.88 Å, where O had 1 B at 1.38 Å and 2 Al at 1.93 Å. At a charge of 0, with one unpaired electron and 73% of the atoms' spin on one N, it has 1 B at 1.42 Å and 2 Al at 1.95 Å, where O had 1 B at 1.38 Å and 2 Al at 1.93 Å. At a charge of +1, it has 1 B at 1.42 Å and 2 Al at 2.00 Å, where O had 1 B at 1.38 Å and 2 Al at 1.93 Å.", "At a charge of 0 the defect can capture an electron from the conduction-band bottom, which frees 4.64 eV. The atoms then move, by 4.0 amu^½ Å in mass-weighted distance, and give 1.46 eV to phonons, so the emission peaks at 3.18 eV. Of that relaxation, 0.45 eV is the correction for the cell's size, mostly for the ions' polarisation beyond it. The motion and its forces are only those within the cell. By the forces that set off that motion, the phonons' mean energy is 96 meV. That makes the band 0.88 eV wide at half its height in the cold, and 0.90 eV at 300 K. The classical barrier to capture and the Huang–Rhys factor are too sensitive to the small forces that were left on the initial structure to be given. Any error in HSE06's gap passes into these energies. Stiff modes rule the phonons' mean energy, and far softer ones the atoms' motion, so a Huang–Rhys factor made from that energy couldn't be trusted. The electron is taken from its band's edge, though by this method it first traps itself in this crystal, by 1.22 eV, which would lower the zero-phonon line by as much. In our tests in GaN, this method's emission peaks were 0.15 to 0.9 eV too low.", "At a charge of +1, but for the move of the valence-band top to HSE06's, holes are bound hardly more deeply than in the perfect crystal, if at all, and may lie on the host. So that charge isn't counted. Whether a charge more positive than 0 is stable isn't known, since that turns on an energy that this method can't give.", "These numbers aren't settled, and are only for information. With the Fermi level at the valence-band top, the formation energy came out at 2.49 eV at a charge of +1. Counted from the valence-band top, the runs put the level (+1/0) at 0.52 eV.", "N₂ and O₂ are taken as no richer than at 1000 K and 1 bar, and all else is at 0 K. With the Fermi level less than 1.63 eV below the conduction-band bottom its energy is below zero, so it would form until it had pushed the Fermi level back.", "Only the nearest neighbours are listed, so longer bonds may be left out. HSE06 often makes so wide a gap too narrow, by a few tenths of an eV or, in the widest, by over 2 eV, so levels may lie further from one edge or both than is given, and one just inside the true gap may be missed. The edges' error also passes into the formation energies of charged states, and of those with a shallow or localised carrier."]}, "run_times": {"this_property": ["Our DFT code, r²SCAN single point (20 atoms, 4×4×4 k-mesh): 17 s on 4 vCPUs (Intel Xeon).", "Our DFT code, HSE06 single point with band energies (20 atoms, 28 k-points, bands at 4 k-points): 47 s on 16 vCPUs (Intel Xeon).", "Our DFT code, r²SCAN single point with band energies (20 atoms, 100 k-points, bands at 4 k-points): 16 s on 4 vCPUs (Intel Xeon).", "Our DFT code, r²SCAN DFPT Γ-point phonons, permittivity and Born charges with their ground state (20 atoms, 4×4×4 k-mesh): 4.5 min on 16 vCPUs (AMD EPYC).", "pydefect, finite-size charge corrections, 12 runs: 2 to 3 s each on 4 vCPUs, summing to 31 s.", "Our DFT code, r²SCAN single point, 4 runs (120 atoms, 1 k-point): from 8 s (charged cell) to 29 s on 16 vCPUs (Intel Xeon), summing to 60 s.", "Its runs, timed or not, include those on the perfect crystal, and any on an element, but not those behind its hull of competing phases."]}}